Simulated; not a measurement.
{"formula": "Cs2Ba2(CO3)3", "space_group": "I2_13", "property": "piezoelectric response", "method": {"name": "r²SCAN, from the Berry phases and stresses of strained cells, the Born charges and the vibrations at Γ, at 0 K", "program": "dft", "known_error": "In our tests of r²SCAN on three crystals like wurtzite, d₃₃ was 2 to 20% from the measured one, and a soft crystal's coefficients, or those whose electrons' and atoms' parts largely cancel, can be much further off."}, "notes": ["The coefficients are the independent ones of one domain, in Voigt's notation, with x along a and y in the plane of a and b. e is for a held strain, and d for a free crystal. Both change sign in the inverted crystal.", "The remaining notes are on the crystal's structure and ground state.", "The gap in r²SCAN is typically 20 to 30% too narrow, by our tests."], "caution": "Some of these results are doubtful; see the notes after them.", "values": {"largest_longitudinal_e_C_per_m2": 0.02, "largest_longitudinal_d_pC_per_N": 0.8, "largest_shear_d_pC_per_N": 1.3, "size_of_hydrostatic_d_pC_per_N": 0.0, "largest_longitudinal_g_mV_m_per_N": 10.9, "largest_thickness_coupling_k2_percent": 0.0, "largest_shear_thickness_coupling_k2_percent": 0.0, "largest_clamped_film_e31f_C_per_m2": 0.02, "largest_harvesting_figure_GPa": 0.01, "e_C_per_m2": {"e14": 0.01}, "d_pC_per_N": {"d14": 1.3}, "elastic_constants_GPa": {"C11": 72.2, "C12": 25.3, "C44": 11.3}}, "structure": {"cell": {"a": 10.364}, "sites": [["Cs", "8a", 0.0594, 0.0594, 0.0594], ["Ba", "8a", 0.2902, 0.2902, 0.2902], ["C", "12b", 0.4103, 0, 0.25], ["O", "12b", 0.2851, 0, 0.25], ["O", "24c", 0.0283, 0.1065, 0.7672]], "relaxed_in": "r²SCAN", "starting_structure": "a calculated one from the Materials Project"}, "ground_state": {"method": "r²SCAN", "program": "dft", "energy_above_hull_meV_per_atom": 0, "magnetic_order": "none"}, "notes_on_the_results": {"notes": ["The longitudinal e is largest in size along [111], at +0.02 C/m². Of that, +0.06 comes from the electrons with the atoms held, and −0.04 from the atoms' shifts.", "A plate's most nearly longitudinal thickness vibration has a coupling k² of under 0.1%, however the plate is cut. A shear thickness vibration's k² is under 0.1% in any cut.", "In a film that its substrate holds in the plane, the transverse coefficient e₃₁,f, which is the charge on its faces for a stretch in the plane, is up to 0.02 C/m² in size, with the film's normal along (x, y, z) = (0.41, 0.41, 0.81). The harvesting figure e₃₁,f²/ε is under 0.1 GPa.", "In size, the largest longitudinal d is 0.8 pC/N, along [111]. The largest voltage coefficient g of a plate with electrodes on its faces, which is d over the free crystal's permittivity, both along its normal, is 10.9 mV m/N, along [111]. The largest shear coefficient of any cut is 1.3 pC/N in size, with the field along [001], and the shear in the plane normal to the field. The crystal isn't polar, so an equal pressure on all sides gives no polarisation.", "No total e here reaches 0.1 C/m², and two programs' values can differ by 0.02 C/m², so e and the figures that follow from it are rough."]}, "run_times": {"this_property": ["r²SCAN DFPT Γ-point phonons, permittivity and Born charges with their ground state (32 atoms, 3×3×3 k-mesh, further k-points of its own for the field's response): 72 s on 16 vCPUs (AMD EPYC).", "r²SCAN single point with Berry-phase polarisation, 3 runs (32 atoms, 3×3×3 k-mesh): 22 to 43 s each on 4 vCPUs (AMD EPYC), summing to 1.7 min.", "Together these used 26 vCPU-minutes."]}}